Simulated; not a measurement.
{"series": "Loss of F from SnFₙ(OH)₄₋ₙ as a radical, in the gas", "what_changes": "the number of F ligands, n", "about": "These values are gathered from the members' own records, and the series may have further members that aren't given here. A pair of members is compared in the methods that have both. The methods disagree on it if two put it in opposite orders, each by more than any stated margin, and it's otherwise too close to tell if one is within that margin. Signs are counted likewise. A percentage is null where the mean size is within the margin. Agreement between methods doesn't show that they're right.", "quantities": [{"quantity": "the reaction's enthalpy at 298 K, in kJ/mol", "methods_and_checks": ["Single points, in Gaussian bases, on PBE0-D3(BJ) structures, with shared vibrational and spin–orbit terms. CCSD(T) is in a triple-zeta basis, with MP2's correction to quadruple zeta. A member may never have been made. The check that follows covers only the members that are marked as within it. On 36 measured main-group bond enthalpies (nearly all to H, halogens or alkyls, and none of them to Ga or In), ωB97M-V is off by a mean of 10 kJ/mol (3.1%), and passes the marks that were set beforehand."], "members": [{"member": "SnF(OH)3", "note": "It's within the check.", "ωB97M-V": 469.1, "PBE0-D3(BJ)": 454.1, "r²SCAN-D4": 459.9, "ωB97M(2)": 472.5, "CCSD(T)": 474.4}, {"member": "SnF2(OH)2", "note": "It's within the check.", "ωB97M-V": 460.2, "PBE0-D3(BJ)": 445.5, "r²SCAN-D4": 451.8, "ωB97M(2)": 463.9, "CCSD(T)": 466.4}, {"member": "SnF3(OH)", "note": "It's within the check.", "ωB97M-V": 450.7, "PBE0-D3(BJ)": 436.7, "r²SCAN-D4": 443.9, "ωB97M(2)": 454.7, "CCSD(T)": 457.7}, {"member": "SnF4", "note": "It's within the check.", "ωB97M-V": 442.3, "PBE0-D3(BJ)": 429.2, "r²SCAN-D4": 437.6, "ωB97M(2)": 446.4, "CCSD(T)": 450.0}], "agreement": {"margin": 4.0, "all methods": {"on_each_member's_sign": {"agree": 4, "disagree": 0}, "on_each_pair's_order": {"agree": 6, "disagree": 0}}, "PBE0-D3(BJ) against ωB97M-V": {"on_each_member's_sign": {"agree": 4, "disagree": 0}, "on_each_pair's_order": {"agree": 6, "disagree": 0}, "mean_difference": -14.2, "mean_absolute_difference_as_percent_of_the_mean_size": 3.1, "mean_absolute_difference_in_changes_between_members_as_percent_of_their_mean_size": 7.1}, "r²SCAN-D4 against ωB97M-V": {"on_each_member's_sign": {"agree": 4, "disagree": 0}, "on_each_pair's_order": {"agree": 6, "disagree": 0}, "mean_difference": -7.28, "mean_absolute_difference_as_percent_of_the_mean_size": 1.6, "mean_absolute_difference_in_changes_between_members_as_percent_of_their_mean_size": 16.8}, "ωB97M(2) against ωB97M-V": {"on_each_member's_sign": {"agree": 4, "disagree": 0}, "on_each_pair's_order": {"agree": 6, "disagree": 0}, "mean_difference": 3.8, "mean_absolute_difference_as_percent_of_the_mean_size": 0.8, "mean_absolute_difference_in_changes_between_members_as_percent_of_their_mean_size": 2.7}, "CCSD(T) against ωB97M-V": {"on_each_member's_sign": {"agree": 4, "disagree": 0}, "on_each_pair's_order": {"agree": 6, "disagree": 0}, "mean_difference": 6.55, "mean_absolute_difference_as_percent_of_the_mean_size": 1.4, "mean_absolute_difference_in_changes_between_members_as_percent_of_their_mean_size": 8.9}}}, {"quantity": "the length of the bond that breaks, in Å", "methods_and_checks": ["Relaxed in PBE0-D3(BJ), in the DFT code. On 33 measured gas-phase bond lengths, PBE0-D3(BJ) is off by a mean of 0.009 Å (0.5%), and passes the marks that were set beforehand."], "members": [{"member": "SnF(OH)3", "PBE0-D3(BJ)": 1.911}, {"member": "SnF2(OH)2", "PBE0-D3(BJ)": 1.901}, {"member": "SnF3(OH)", "PBE0-D3(BJ)": 1.892}, {"member": "SnF4", "PBE0-D3(BJ)": 1.879}]}]}